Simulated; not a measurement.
{"material": "amorphous ZrO₂", "defect": "La in place of Zr", "method": "These results are calculated by density functional theory, in the hybrid HSE06 unless a key names another functional. The film is modelled by 6 periodic cells, with no surface, which were chosen from 12 for a low energy and a wide gap. First the learned potential PET-MAD-S 1.6 quenched them from the melt at about 70 K/ps, with springs to keep hot anions from pairing. r²SCAN then aged each by keeping whichever of over 100 local disturbances lowered it, and r²SCAN+rVV10 relaxed it to zero stress. Plain r²SCAN then relaxed its atoms once more. Each site is a random Zr atom of a cell. The film only relaxes about the defect, and isn't melted or annealed with it, so an impurity that was there during growth may be bonded otherwise. Our plane-wave PAW DFT code relaxed each charge at fixed volume and spin, first in r²SCAN (500 eV) from distorted starts and from the neighbouring charges' structures, and then in HSE06 (450 eV) from the best of those, at Γ. Spin–orbit coupling and zero-point motion are left out. Charged cells have Kumagai and Oba's correction, and vertical levels that of Gake et al., both in our own code, with the film's dielectric constants from perturbation theory in r²SCAN, at Γ in one to three of its cells. A carrier that is trapped away from the defect gets a point charge of its own, even in a neutral cell. Where such a neutral has one pair and no spin, the defect's point charge is shifted by the dipole of the ions' moves. With a distant carrier the correction is rough, and can be off by more than the error stated below.", "known_error": "In our tests, mostly on vacancies, H and main-group guests in oxides and nitrides, a site's thermodynamic level in HSE06 moved by 0.05 eV in VASP at the same structures (root mean square), by 0.2 in a cell four times as large, and by 0.2 with 60% more starts, which moved a mean of six sites by 0.1. Most hardly moved, and a few by 1 eV or more. Those starts moved HSE06's vertical levels by 0.4 eV, and formation energies in both HSE06 and r²SCAN by 0.2, apart from two sites in Si₃N₄. Where we compared them, HSE06's gaps of such cells lay from about 1.5 eV under measured ones (SiO₂ and AlN) to about 1 over (Nb₂O₅), so whether a level near an edge is in a real film's gap isn't settled.", "check_against_measurements": "In HSE06, eleven vertical levels in amorphous oxides were 0.9 eV from measured absorption, photoemission and detrapping energies (root mean square), which misses our bar of 0.6, though an absorption also has the attraction that these leave out. The error in a change was 1.2 eV, against 2.1 for predicting none. HSE06's thermodynamic levels in two silicate glasses failed against redox potentials in melts: under 80% of pairs were in order, and changes were worse than predicting none. A melt compensates each charge and these cells don't, and the errors follow the defect's charge, by about 1 eV for each unit.", "definitions": "A level is the Fermi level at which two relaxed charges are equal in energy, whatever barrier lies between them. A vertical level keeps the atoms of its first charge, and has no attraction between electron and hole. Each method's edges are its own highest filled and lowest empty levels of the same cell with nothing added. They can be tail states, and they and the film's own traps can lie on the miscoordinated atoms that a fast quench leaves. U is the level at which a charge gains an electron less that at which it loses one. It is given only at sites where every carrier is on or beside the defect, and the spin on the La changes in both steps with no bond between anions made or broken, so its mean needn't be the difference of the mean levels. A carrier counts as spread if under about half of it lies in a sphere of 15 atoms' volume. So small a cell can't hold a shallow, hydrogen-like state. A state with no unpaired electron is spin-restricted. Each method has its own state of each charge, which is the lowest that it found before any correction, except that one with a spread carrier has to be 0.7 eV lower to count, and one with a carrier trapped elsewhere 0.5 eV. Charges that weren't tried can be lower, as the film itself can trap further carriers. A bond is any contact within 0.45 Å of the covalent radii's sum that no third atom bridges at over 80°. But two cations, or two anions, that have two N or O neighbours in common count as bonded only if they share a filled orbital near the gap. Formation energies have the Fermi level at the method's own valence edge, and exchange atoms with double hcp La and ω-Zr. They leave out what the glass itself gained, where undoing the defect shows a gain. If the La held all the change, its formal valence would be the charge plus 4. An atom's spin or share is that in its Voronoi cell. Where a state lists contacts between the film's cations, two that have an N or O neighbour in common appear only if they share a filled orbital near the gap. A real bond can be missing from that list.", "charges_tried": ["0", "−1"], "site": "3 of 6", "place_angstrom": [3.12, 7.51, 4.69], "bonds_of_the_Zr_that_was_there_in_r2scan": "O at 2.07, O at 2.07, O at 2.11, O at 2.18, O at 2.19, O at 2.20, O at 2.33 Å", "the_host_cells_atoms_by_number_of_bonds_in_r2scan": {"O": {"2": 2, "3": 44, "4": 26}, "Zr": {"5": 1, "6": 14, "7": 17, "8": 4}}, "structure_before_relaxing_made_from_the_r2scan_host": {"lattice_angstrom": [[10.934, -0.122, 0.162], [-0.114, 11.28, 0.072], [0.161, 0.07, 10.862]], "positions_angstrom": {"O1": [3.13, 9.31, 3.2], "O2": [2.6, 5.38, 9.8], "O3": [5.47, 4.79, 5.38], "O4": [10.8, 6.61, 10.31], "O5": [4.55, 7.03, 3.26], "O6": [2.62, 10.76, 8.12], "O7": [4.6, 0.75, 9.43], "O8": [3.43, 4.46, 2.07], "O9": [6.38, 7.21, 7.99], "O10": [10.29, 1.44, 11.53], "O11": [7.09, 6.42, 3.68], "O12": [6.81, 1.28, 4.74], "O13": [9.45, -0.11, 6.65], "O14": [0.7, 9.49, 3.93], "O15": [7.52, 9.7, 7.96], "O16": [8.4, 7.69, 9.93], "O17": [2.09, 2.19, 8.44], "O18": [2.09, 0.56, 2.9], "O19": [9.95, 2.79, 7.47], "O20": [8.09, 10.7, 4.19], "O21": [4.83, 9.09, 8.9], "O22": [7.8, 10.85, 10.19], "O23": [1.36, 7.56, 6.01], "O24": [4.35, 2.72, 0.36], "O25": [3.5, 4.63, 7.32], "O26": [9.49, 7.07, 3.08], "O27": [10.01, 9.75, 10.71], "O28": [7.24, 2.45, 10.12], "O29": [2.85, 8.97, 0.73], "O30": [9.56, 6.37, 6.43], "O31": [8.59, 5.69, 1.14], "O32": [11.3, 3.45, 9.98], "O33": [6.01, 9.33, 2.89], "O34": [0.92, 5.54, 1.14], "O35": [10.4, 11.09, 2.65], "O36": [4.42, 11.37, 4.52], "O37": [10.81, 5.21, 4.39], "O38": [1.76, 3.09, 3.58], "O39": [4.76, 0.81, 1.92], "O40": [8.69, 3.93, 5.16], "O41": [4.44, 7.04, 6.27], "O42": [0.84, 10.7, 6.16], "O43": [-0.87, 3.77, 2.12], "O44": [10.79, 1.36, 4.8], "O45": [3.03, 5.32, 4.55], "O46": [4.48, 3.01, 3.83], "O47": [6.97, 3.86, 3.37], "O48": [7.43, 1.69, 7.17], "O49": [7.08, 4.29, 7.31], "O50": [3.61, 6.7, 0.73], "O51": [1.58, 7.08, 3.39], "O52": [0.49, 8.33, 1.2], "O53": [8.52, -2.15, 1.88], "O54": [2.6, 1.38, 5.91], "O55": [9.32, 8.7, 5.12], "O56": [7.27, 0.68, 1.59], "O57": [3.28, 9.25, 5.98], "O58": [-0.09, 0.63, 8.6], "O59": [2.0, -0.06, 10.96], "O60": [5.85, 5.12, 1.22], "O61": [8.75, 4.98, 9.45], "O62": [4.89, 2.57, 6.55], "O63": [2.16, 8.43, 9.18], "O64": [5.61, 5.13, 9.49], "O65": [1.75, 2.48, 11.95], "O66": [5.15, 10.12, 0.27], "O67": [11.18, 5.35, 8.0], "O68": [6.61, 9.12, 5.47], "O69": [5.36, 10.92, 7.0], "O70": [6.27, 7.72, 11.27], "O71": [10.48, 8.63, 8.12], "O72": [1.26, 3.57, 6.27], "Zr73": [6.75, 3.14, 5.47], "Zr74": [9.7, 6.71, 8.46], "Zr75": [10.09, 10.6, 4.74], "Zr76": [8.11, 3.04, 8.47], "Zr77": [9.52, 7.8, 0.93], "Zr78": [0.22, 1.96, 2.57], "Zr79": [1.01, 1.56, 10.16], "Zr80": [1.61, 5.07, 3.0], "Zr81": [6.15, 0.06, 3.25], "Zr82": [8.96, -0.27, 1.03], "Zr83": [0.53, 1.47, 6.7], "Zr84": [10.26, 4.59, 0.39], "Zr85": [1.49, 9.95, 1.99], "Zr86": [1.77, 4.26, 8.33], "Zr87": [3.31, 3.48, 5.48], "Zr88": [4.24, 4.82, 10.97], "Zr89": [5.41, 5.53, 7.36], "Zr90": [6.99, 5.89, -0.26], "Zr91": [7.69, 8.39, 3.82], "Zr92": [8.64, 5.02, 3.35], "Zr93": [4.13, 0.97, 7.46], "Zr94": [3.44, 10.21, 9.93], "Zr95": [5.26, 5.06, 3.3], "Zr96": [5.36, 8.72, 6.94], "Zr97": [4.59, 8.38, 1.72], "Zr98": [3.38, 2.28, 2.22], "Zr99": [1.96, 7.23, 10.82], "Zr100": [10.34, 4.45, 6.24], "Zr101": [7.32, 11.15, 6.26], "Zr102": [2.62, 10.86, 4.73], "Zr103": [10.79, 7.36, 4.73], "Zr104": [9.37, 10.25, 8.75], "Zr105": [1.57, 9.12, 7.35], "Zr106": [6.62, 9.15, 9.83], "Zr107": [5.93, 1.19, 10.98], "La108": [3.12, 7.51, 4.69]}}, "gap_in_hse06_ev": 5.15, "gap_in_r2scan_ev": 3.99, "levels": [{"charges": "0/−1", "above_valence_edge_in_hse06_ev": 1.01, "below_conduction_edge_in_hse06_ev": 4.13, "above_valence_edge_in_r2scan_ev": 0.35, "notes_on_hse06": ["Here the spin changes on the atoms beside the La, and hardly on the La itself."]}], "vertical_levels": [{"from_charge": "0", "to_charge": "−1", "above_valence_edge_in_hse06_ev": 2.83, "below_conduction_edge_in_hse06_ev": 2.32}], "states_in_hse06": [{"charge": "0", "unpaired_electrons": 1, "carriers": "on or beside the defect", "lowest_of_the_charges_tried_at_fermi_levels": "below 1.01 eV", "formation_energy_in_r2scan_ev": 3.12, "bonds_of_the_added_La": "O at 2.29, O at 2.29, O at 2.33, O at 2.35, O at 2.39, O at 2.59, O at 2.89 Å", "atoms_with_most_spin": [{"atom": "O23", "spin": 0.55, "from_the_added_atom_angstrom": 2.6, "bonds": "Zr at 2.11, Zr at 2.14, La at 2.59 Å"}, {"atom": "O57", "spin": 0.41, "from_the_added_atom_angstrom": 2.3, "bonds": "Zr at 2.10, Zr at 2.14, La at 2.29 Å"}], "other_minima": [{"uncorrected_energy_over_this_in_hse06_ev": -0.09, "unpaired_electrons": 1, "carriers": "some trapped elsewhere in the film"}, {"uncorrected_energy_over_this_in_hse06_ev": 0.25, "unpaired_electrons": 1}], "unpaired_electrons_tried_in_either_method": [1], "starts": {"HSE06": 5, "r²SCAN": 11}, "largest_force_ev_per_angstrom": 0.033, "relaxed_positions_of_atoms_that_moved_over_0.15_angstrom": {"O1": [3.16, 9.49, 3.11], "O5": [4.65, 6.91, 3.17], "O6": [2.8, 10.83, 8.12], "O7": [4.79, 0.62, 9.34], "O9": [7.25, 6.65, 7.9], "O10": [9.93, 1.05, 10.42], "O12": [6.87, 1.22, 5.07], "O13": [9.49, -0.33, 6.56], "O14": [0.61, 9.6, 3.68], "O15": [7.71, 9.42, 8.35], "O16": [8.3, 7.5, 10.15], "O17": [1.9, 2.24, 8.36], "O21": [5.18, 8.81, 9.18], "O22": [7.47, 11.09, 10.41], "O23": [1.18, 7.93, 6.17], "O24": [4.13, 2.67, 0.3], "O27": [9.57, 9.71, 10.65], "O28": [7.08, 2.56, 10.27], "O30": [9.71, 6.44, 6.3], "O33": [5.91, 9.38, 3.09], "O35": [10.22, 11.45, 2.5], "O36": [4.45, 11.27, 4.93], "O41": [4.79, 6.98, 6.96], "O42": [0.82, 10.88, 5.89], "O43": [-1.0, 3.69, 2.0], "O44": [10.68, 1.48, 4.82], "O45": [3.15, 5.16, 4.5], "O48": [7.97, 0.95, 7.98], "O49": [7.18, 3.8, 7.36], "O51": [1.64, 7.11, 3.56], "O52": [0.46, 8.48, 1.05], "O53": [8.36, -2.1, 1.81], "O55": [9.36, 8.78, 4.99], "O56": [7.21, 0.76, 1.8], "O57": [2.81, 9.34, 6.09], "O58": [0.38, 0.16, 8.3], "O59": [2.11, -0.07, 10.84], "O60": [5.78, 4.98, 1.24], "O61": [8.76, 4.77, 9.68], "O65": [1.53, 2.32, 11.91], "O66": [5.09, 10.09, 0.47], "O67": [11.02, 5.34, 8.02], "O68": [6.81, 8.93, 5.65], "O69": [5.62, 10.57, 7.19], "O70": [6.27, 7.63, 11.55], "O71": [10.31, 8.66, 8.24], "Zr74": [9.51, 6.85, 8.4], "Zr76": [8.25, 2.8, 8.71], "Zr78": [0.18, 2.17, 2.72], "Zr80": [1.68, 5.22, 3.01], "Zr81": [6.06, 0.08, 3.4], "Zr82": [8.81, -0.17, 1.08], "Zr85": [1.58, 10.02, 1.86], "Zr89": [5.54, 5.2, 7.48], "Zr90": [7.02, 5.75, -0.15], "Zr93": [4.4, 0.69, 7.22], "Zr94": [3.61, 10.11, 9.86], "Zr96": [6.17, 8.33, 7.42], "Zr101": [7.42, 10.94, 6.3], "Zr104": [9.23, 10.73, 8.88], "Zr105": [1.26, 9.52, 7.56], "Zr106": [6.83, 9.18, 10.32], "La108": [3.46, 7.4, 5.07]}}, {"charge": "−1", "unpaired_electrons": 0, "lowest_of_the_charges_tried_at_fermi_levels": "above 1.01 eV", "formation_energy_in_r2scan_ev": 3.47, "correction_included_in_hse06_ev": -0.01, "bonds_of_the_added_La": "O at 2.31, O at 2.33, O at 2.35, O at 2.36, O at 2.39, O at 2.44, O at 2.67 Å", "other_minima": [{"uncorrected_energy_over_this_in_hse06_ev": 0.08, "unpaired_electrons": 0}], "unpaired_electrons_tried_in_either_method": [0], "starts": {"HSE06": 5, "r²SCAN": 9}, "largest_force_ev_per_angstrom": 0.022, "relaxed_positions_of_atoms_that_moved_over_0.15_angstrom": {"O1": [3.19, 9.46, 3.08], "O5": [4.65, 6.91, 3.1], "O7": [4.75, 0.67, 9.29], "O9": [6.97, 6.84, 8.08], "O15": [7.63, 9.48, 8.2], "O16": [8.41, 7.68, 10.12], "O17": [1.95, 2.25, 8.39], "O21": [5.06, 8.97, 9.06], "O23": [1.23, 7.66, 6.13], "O36": [4.42, 11.37, 4.67], "O41": [4.69, 7.08, 6.78], "O45": [3.1, 5.18, 4.49], "O57": [3.11, 9.51, 6.1], "O68": [6.76, 8.99, 5.53], "O69": [5.58, 10.69, 7.06], "Zr74": [9.54, 6.72, 8.44], "Zr89": [5.47, 5.37, 7.45], "Zr93": [4.27, 0.72, 7.26], "Zr96": [6.0, 8.5, 7.27], "Zr106": [6.74, 9.24, 10.15], "La108": [3.33, 7.52, 4.9]}}]}